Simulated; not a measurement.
{"formula": "Rb3Ti3P7S25", "space_group": "P6_3", "property": "spin–orbit splittings at the band edges", "method": {"name": "r²SCAN with spin–orbit coupling", "program": "dft", "known_error": "In our tests on 11 semiconductors with no atom heavier than tellurium, r²SCAN's split-off energies were typically 5% under the measured ones (in Carrier and Wei, arXiv:cond-mat/0403409), while its gaps are usually too narrow, and its spin splittings have had only one test against measurement (Sakano et al., arXiv:1205.3005)."}, "notes": ["The bands, and so the gap, were made self-consistent with spin–orbit coupling, with no atom moved.", "The remaining notes are on the crystal's structure and ground state.", "The gap in r²SCAN+rVV10 is typically 20 to 30% too narrow, by our tests."], "structure": {"cell": {"a": 18.299, "c": 6.825}, "sites": [["Rb", "6c", 0.1222, 0.5161, 0], ["Ti", "6c", 0.082, 0.7734, 0.6086], ["P", "2b", "1/3", "2/3", 0.5024], ["P", "6c", 0.0632, 0.2588, 0.3896], ["P", "6c", 0.1308, 0.6374, 0.5053], ["S", "2b", "1/3", "2/3", 0.7875], ["S", "6c", 0.0629, 0.8198, 0.9222], ["S", "6c", 0.0673, 0.8704, 0.3979], ["S", "6c", 0.07, 0.3163, 0.1271], ["S", "6c", 0.0742, 0.6838, 0.3272], ["S", "6c", 0.085, 0.5151, 0.5074], ["S", "6c", 0.1181, 0.3471, 0.6039], ["S", "6c", 0.138, 0.6908, 0.772], ["S", "6c", 0.2542, 0.7028, 0.3604]], "relaxed_in": "r²SCAN+rVV10", "starting_structure": "a calculated one from the Open Quantum Materials Database"}, "values": {"r²SCAN_gap_without_the_coupling_eV": 1.53, "r²SCAN_gap_with_the_coupling_eV": 1.53, "valence_top_at": "Γ", "conduction_bottom_at": "Γ", "valence_spin_splitting_meV": 0, "valence_spin_splitting_coefficient_α_eV_Å": "under 0.05", "conduction_spin_splitting_meV": 0, "conduction_spin_splitting_coefficient_α_eV_Å": "under 0.05"}, "ground_state": {"method": "r²SCAN+rVV10", "program": "dft", "energy_above_hull_meV_per_atom": 0, "magnetic_order": "none"}, "notes_on_the_results": {"notes": ["Without the coupling, neither edge is a threefold level that lies clear of the other bands, so no split-off energy is given.", "Spins at the valence edge: the band's two branches lie within 1 meV of each other. Near Γ they have no splitting that is linear in k, or one with a coefficient under 0.05 eV Å. The fit gives about 0.014, which is too small to be resolved here.", "Spins at the conduction edge: the band's two branches lie within 1 meV of each other. Near Γ they have no splitting that is linear in k, or one with a coefficient under 0.05 eV Å. The fit gives about 0.005, which is too small to be resolved here."]}, "run_times": {"this_property": ["r²SCAN single point, 2 runs (76 atoms): 20 s (16 k-points) and 93 s (24 k-points) on 16 vCPUs.", "r²SCAN single point with band energies, 2 runs (76 atoms, 16 k-points): 51 s (bands at 3 k-points) and 2.6 min (bands at 28 k-points) on 16 vCPUs (Intel Xeon).", "r²SCAN+SOC single point with band energies (76 atoms, 16 k-points, with a search for the band edges over many further k-points): 24 min on 16 vCPUs (Intel Xeon).", "Together these used 7.9 vCPU-hours."]}}